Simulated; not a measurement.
{"formula": "MgGa7", "space_group": "Fm-3m", "property": "electric field gradients and quadrupole couplings", "method": {"name": "r²SCAN", "program": "dft", "known_error": "In our tests on 74 crystals, 83 quadrupole couplings of various elements lay typically 10% from the measured ones, and within 25% four times in five, though small ones can be far off."}, "notes": ["The gradients are for atoms at rest. Vzz is the tensor's principal value of largest size. A coupling is the size of eQVzz/h, for the isotope's tabulated quadrupole moment Q (Stone, IAEA, INDC(NDS)-0833, 2021). A site's number counts its element's sites in the structure's order."], "values": {"sites": {"Mg": {"Vzz_1e21_V_per_m2": 0.0}, "Ga1": {"Vzz_1e21_V_per_m2": 0.0}, "Ga2": {"Vzz_1e21_V_per_m2": -2.6, "asymmetry": 0.07, "Vzz_axis": "along ⟨110⟩ (towards a neighbouring Mg)", "isotope": "69Ga", "quadrupole_coupling_size_MHz": 10.8, "highest_NQR_line_MHz": 5.38}}}, "structure": {"cell": {"a": 8.303}, "sites": [["Mg", "4a", 0, 0, 0], ["Ga", "4b", 0.5, 0.5, 0.5], ["Ga", "24d", 0, 0.25, 0.25]], "relaxed_in": "r²SCAN", "starting_structure": "a calculated one from the Alexandria database"}, "ground_state": {"method": "r²SCAN", "program": "dft", "energy_above_hull_meV_per_atom": 111, "magnetic_order": "none"}, "notes_on_the_results": {"notes": ["By Löwdin's projections, Ga2's p orbital along the axis of Vzz holds 0.77 electrons, and the two across it 0.60 each on average. These counts move charge from anions to cations, so they compare only between sites with like neighbours, and to about 0.03 electron. In our tests an imbalance of under 0.2 electron followed the gradient poorly."]}, "run_times": {"this_property": ["r²SCAN single point with electric field gradients, 2 runs (8 atoms): 12 s (11×11×11 k-mesh) and 13 s (14×14×14 k-mesh) on 4 vCPUs (AMD EPYC).", "r²SCAN single point (8 atoms, 9×9×9 k-mesh): 10 s on 4 vCPUs (AMD EPYC).", "Together these used 2.3 vCPU-minutes."]}}